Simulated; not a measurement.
{"formula": "Sr3Co2IrO9", "space_group": "C2", "property": "magnetic ordering temperature, exchange couplings and magnons", "method": {"name": "r²SCAN linear response, with a classical Monte Carlo", "program": "The DFT code and UppASD 6.0.2", "known_error": "On insulators it came within a fifth of the measured ordering temperature for 10 of 16 in our first test, but within a quarter for only 3 of 11 in a second, where it gave 0.5 to 5 times the measured one."}, "notes": ["These values belong to the calculated collinear order, which may well not be the real one, and another order would have others.", "The spins are turned slightly, with all the electrons free to relax, and the energy is mapped on E = −Σ J e·e over pairs of unit vectors, so a positive J favours parallel spins.", "The magnons are from linear spin-wave theory without anisotropy.", "The response is on a k-mesh of 72 points, with 312 empty bands and a smearing of 0.05 eV.", "Moments on 4d and 5d elements, here Ir, often shrink when they're turned far, which this model leaves out. Of the insulators on which we first tested this response against measurement, only one had such spins.", "The response leaves out the U with which the crystal was relaxed.", "The Curie–Weiss temperature is much rougher than an ordering temperature, and can have the wrong sign where couplings compete.", "A coupling's neighbours are the number of such pairs that an atom of its first site has, on average.", "An element's sites are numbered as they come in the structure.", "The values leave out spin–orbit coupling.", "The remaining notes are on the crystal's structure and ground state.", "The magnetic orders were compared without spin–orbit coupling, which is strong on Ir, and can change which is lowest.", "r²SCAN+U can choose the wrong magnetic order, or give one to a crystal that really has none.", "With a U, an order of the d orbitals can distort a crystal far more than it really does."], "caution": "The crystal's structure or ground state is in some doubt; see the notes after the results.", "values": {"neel_temperature_K": 304, "mean_field_temperature_K": 617, "model_keeps_the_order": true, "mean_spins_with_what_they_induce_μB": {"Co": 3.64, "Ir": 2.9}}, "structure": {"cell": {"a": 9.669, "b": 5.518, "c": 6.781, "beta": 90.81}, "sites": [["Sr", "2a", 0, 0, 0], ["Sr", "4c", 0.1659, 0.4996, 0.3285], ["Co", "4c", 0.1666, 0.5018, 0.8509], ["Ir", "2b", 0, 0.0023, 0.5], ["O", "2a", 0, 0.4862, 0], ["O", "4c", 0.0831, 0.7583, 0.6638], ["O", "4c", 0.0864, 0.2526, 0.6593], ["O", "4c", 0.1597, 0.9996, 0.3349], ["O", "4c", 0.2464, 0.232, 0.0024]], "relaxed_in": "r²SCAN+U (U = 2.3 eV on Co)", "starting_structure": "a calculated one from the Alexandria database"}, "ground_state": {"method": "r²SCAN+U", "program": "dft", "energy_above_hull_meV_per_atom": 20, "magnetic_order": "antiferromagnetic", "kind_of_order_is_decided_in_this_method": false}, "notes_on_the_results": {"notes": ["In this calculation it is an insulator, with a gap of 0.25 eV. That is judged on a k-mesh, between whose points so narrow a gap may close. The moments on O5 (0.18 μB), O3 (0.24 μB), O2 (0.23 μB) and O4 (0.23 μB) count as induced, and not as spins.", "All of one atom's couplings add up to: Co +180, Ir +54.0 meV. In such a sum each counts as positive where it favours this order. The model fades them out between 7 and 14 Å, and each sum is of the faded ones, though the chief couplings are given whole. In the model, parallel spins lie 90 meV per spin above this order, with the structure held.", "In the model this order is stable against every small turn, so no spiral, canting or other order lies lower.", "With the same couplings, quantum spins that all had one S would have mean-field and Curie–Weiss temperatures (S + 1)/S times as large as these classical ones. But the model's moments differ in size, and if the real spins do too, no such factor holds.", "The remaining notes are on the crystal's structure and ground state.", "The crystal's relaxation began in space group P-3m1 with 15 atoms in the primitive cell, and didn't keep that symmetry.", "The crystal has moments on Ir, which has no U, and in our tests on such compounds the gap in r²SCAN+U was typically a third of HSE06's."]}, "run_times": {"this_property": ["r²SCAN single point (30 atoms, 50 k-points, spin-polarised, light settings): 49 s on 16 vCPUs (AMD EPYC).", "r²SCAN single point with exchange couplings (30 atoms, 72 k-points, spin-polarised): 16 min on 16 vCPUs (AMD EPYC).", "UppASD, classical Heisenberg Monte Carlo temperature scan with the model's ground state and spin waves (6 spins and 542 couplings per cell, supercells of some thousands of spins): 39 s on 16 vCPUs (AMD EPYC).", "Together these used 4.8 vCPU-hours."]}}